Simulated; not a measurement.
{"formula": "SrP2", "space_group": "P2_1/c", "property": "pair of antisites", "of": {"defect": "P and Sr on each other's sites", "charge": 0}, "method": {"name": "r²SCAN supercell, relaxed in a fixed cell", "program": "dft", "known_error": "It wasn't checked against measurement; in our tests larger cells changed it by up to 0.52 eV, and may change it by more where the two atoms aren't neighbours or leave their sites."}, "notes": ["Only the neutral defect was calculated, though in a crystal with a gap a charged one may cost less.", "An element's sites are numbered in the order in which the structure lists them."], "structure": {"cell": {"a": 6.152, "b": 11.947, "c": 7.499, "beta": 126.8}, "sites": [["Sr", "2a", 0, 0, 0], ["Sr", "4e", 0.2907, 0.1667, 0.6869], ["P", "4e", 0.1609, 0.6932, 0.3326], ["P", "4e", 0.2912, 0.6319, 0.9345], ["P", "4e", 0.4309, 0.6017, 0.2831]], "relaxed_in": "r²SCAN", "starting_structure": "a calculated one from the Materials Project"}, "values": {"energy_to_exchange_two_nearby_atoms_eV": null}, "ground_state": {"method": "r²SCAN", "program": "dft", "energy_above_hull_meV_per_atom": 0, "magnetic_order": "none"}, "notes_on_the_results": {"notes": ["Its energy isn't settled. Of the 41 atoms over 5.1 Å away, it moves 1 by more than the 0.5 Å that is allowed. The largest such move is Sr's 0.67 Å, so the supercell may be too small for it, or the crystal unstable. In a supercell of 72 atoms that repeats every 12.3 Å, the calculation gave 3.39 eV for the exchange of P1–Sr1 (3.06 Å). A lone swap's energy in this crystal may be very different, so nothing here counts as a value. P2–Sr2 (3.15 Å), P3–Sr2 (3.19 Å), P1–Sr2 (3.17 Å), P2–Sr2 (3.42 Å), P3–Sr2 (3.34 Å) and P3–Sr2 (3.74 Å) don't count, since on relaxing one of the two atoms goes back to its own site. But the exchange of P3–Sr2 (3.74 Å) then leaves another defect, with an atom of P 2.0 Å from the nearest P site. That takes only about 2.8 eV, on the relaxation's k-points and with no further check, so the crystal may disorder more easily than its swap suggests.", "The remaining notes are on the crystal's structure and ground state.", "At its size, the gap in r²SCAN is typically 20 to 40% too narrow, by our tests, and can be under half the real one."]}, "run_times": {"this_property": ["The learned potential PET-OMat, relaxations of a supercell with an antisite pair, 2 runs (72 atoms): 71 s (11 defect positions) and 82 s (2 defect positions) on 16 vCPUs.", "r²SCAN relaxation in a fixed cell, 15 runs (72 atoms, 5 k-points): from 36 s (6 steps) to 2.0 min (24 steps) on 16 vCPUs, summing to 17 min.", "r²SCAN single point, 32 runs (72 atoms): from 24 s to 64 s (both of those: 12 k-points) on 16 vCPUs, summing to 19 min.", "r²SCAN single point, 2 runs (18 atoms): 11 s (20 k-points) and 16 s (48 k-points) on 4 vCPUs (AMD EPYC).", "Together these used 10 vCPU-hours.", "Its runs, timed or not, include those on the perfect crystal."]}}